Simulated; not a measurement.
{"formula": "V2Pd5Au", "space_group": "Pbam", "property": "orbital make-up of the electronic states", "method": {"name": "r²SCAN, with Löwdin's projections of the states", "program": "our DFT code", "known_error": "In our tests on 61 crystals, our DFT code and VASP agreed within 0.05 eV on a centre and 1 point on a share nine times in ten, but another choice of orbitals often changes a share by 10 to 60% of itself, and typically moves a centre by 0.1 eV, or by 0.3 for an early metal's d and 0.7 for a metal's p."}, "notes": ["Our DFT code projects the states on free atoms' orbitals, made orthogonal by Löwdin's method, and our own script averages over energy, so counts and shares are approximate.", "A shell's centre is the mean energy of the middle 80% of its filled states, over all its element's atoms, and its marks are the means around their 10% and 90% points. Its count includes its share of the bonds, so a formally empty shell has one too.", "Energies are from the Fermi level, and states are counted down to −12 eV, or −17 for V 3d. A shell may have gaps between its marks, so its centre is a mean and needn't be a level. Weight in a distant band can pull a mark far out, and the centre too.", "Densities of states are of both spins, and are converged to about 5%, except beside narrow peaks and in dips. Those at the Fermi level are averaged over about 0.1 eV, so beside a steep edge they take in its tail.", "The rest of the states lies in shells that aren't named, such as most elements' outer s, or in no orbital, as between the atoms. Most metals' empty p shells aren't projected on, so their neighbours' counts and shares take in part of that weight.", "These states are calculated without spin–orbit coupling, which would split Au 5d.", "The remaining notes are on the crystal's structure and ground state.", "r²SCAN can give a metal moments that are too large, or that the real one lacks, and can choose the wrong order."], "values": {"filled_shells": {"V 3d": {"electrons_per_atom": 3.7, "centre_eV": -1.89, "lower_mark_eV": -4.8, "upper_mark_eV": -0.2}, "Pd 4d": {"electrons_per_atom": 9.3, "centre_eV": -3.14, "lower_mark_eV": -5.1, "upper_mark_eV": -1.2}, "Au 5d": {"electrons_per_atom": 9.6, "centre_eV": -4.95, "lower_mark_eV": -6.0, "upper_mark_eV": -2.2}}, "states_at_the_fermi_level_per_eV_per_atom": 0.65, "mean_states_per_eV_per_atom_in_ranges_from_the_fermi_level": {"−1.5 to 0 eV": 0.95, "−0.3 to 0 eV": 0.67, "0 to 0.3 eV": 0.73, "0 to 1.5 eV": 0.68}, "shares_at_the_fermi_level_percent": {"V 3d": 60, "Pd 4d": 27, "Au 5d": 2, "the rest": 12}, "states_at_the_fermi_level_per_eV_per_atom_of_its_element": {"V 3d": 1.55, "Pd 4d": 0.27, "Au 5d": 0.078}}, "structure": {"cell": {"a": 5.516, "b": 11.043, "c": 3.949}, "sites": [["V", "4g", 0.231, 0.1287, 0], ["Pd", "2b", 0, 0, 0.5], ["Pd", "4g", 0.2408, 0.3739, 0], ["Pd", "4h", 0.0089, 0.7513, 0.5], ["Au", "2d", 0, 0.5, 0.5]], "relaxed_in": "r²SCAN", "starting_structure": "a calculated one from the Alexandria database"}, "ground_state": {"method": "r²SCAN", "program": "our DFT code", "energy_above_hull_meV_per_atom": 2, "magnetic_order": "antiferromagnetic"}, "notes_on_the_results": {"notes": ["Within 1.5 eV of the Fermi level the density of states, per eV and atom and averaged over about 0.1 eV, is highest (1.21) at −1.40 eV. Within 1.5 eV of the Fermi level it is lowest (0.54) at +0.85 eV."]}, "run_times": {"this_property": ["Our DFT code, r²SCAN single point with density of states (32 atoms, 140 k-points, 648-point k-mesh for the density of states, spin-polarised): 8.2 min on 16 vCPUs (Intel Xeon)."]}}